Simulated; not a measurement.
{"formula": "CaAg2GeF8", "space_group": "P2/m", "property": "phonon spectrum", "method": {"name": "harmonic phonons by finite displacements in r²SCAN", "program": "Our DFT code for the forces and phonopy 4.13 for the interpolation, with our own scripts for the force constants and sums", "known_error": "In our tests of r²SCAN, 11 of 136 crystals with a measured structure had an imaginary mode, and in 7 crystals whose lowest mode was at 20i to 73i cm⁻¹, VASP's lay within 9 cm⁻¹ of it."}, "notes": ["The force constants are from frozen waves at 8 distinct wavevectors, on a superlattice that is at least 9 Å across.", "The LO–TO splitting is from Born charges and ε∞ found by perturbation theory in our DFT code with r²SCAN.", "The optical frequencies at Γ are without the shift of the longitudinal modes.", "The zone's boundary is listed only where a wave doubles the cell.", "The dispersion's lines are in the reciprocal axes of the conventional cell, and run from Γ up to the wave that doubles the primitive cell. A point with * is interpolated, which is least sure for the lowest branches, and can make a real mode imaginary. At ζ = 0 the longitudinal modes have their shift for that direction. On a superlattice under 10 Å across, a low mode with * can be off by half or more, as one was in our test of HfVGe.", "A negative frequency is an imaginary one.", "Wavevectors q are in the reciprocal axes of the conventional cell.", "The remaining notes are on the crystal's structure and ground state.", "r²SCAN puts Cu's and Ag's filled d levels too high, so such a compound's gap is typically 1 to 2 eV too narrow, and can close."], "caution": "Some of these results are doubtful; see the notes after them.", "values": {"has_imaginary_modes": true, "most_imaginary_frequency_cm-1": -88, "most_imaginary_at": "q = (1/2, 1/2, 0)", "highest_frequency_cm-1": 665, "optical_frequencies_at_gamma_cm-1": [-63, 38, 69, 71, 84, 89, 100, 105, 113, 113, 168, 175, 190, 208, 212, 219, 222, 257, 300, 318, 321, 324, 338, 348, 368, 368, 392, 452, 472, 541, 580, 610, 614], "highest_longitudinal_frequency_at_gamma_cm-1": 665, "frequencies_at_zone_boundary_cm-1": {"q = (1/2, 1/2, 0)": [-88, 32, 46, 47, 51, 60, 71, 102, 107, 107, 110, 115, 119, 149, 197, 206, 208, 232, 234, 243, 260, 264, 296, 330, 330, 332, 352, 356, 391, 403, 469, 479, 549, 582, 608, 635], "q = (1/2, 1/2, 1/2)": [-86, 33, 39, 48, 51, 71, 73, 81, 90, 108, 121, 126, 139, 140, 205, 207, 208, 225, 233, 240, 257, 261, 297, 328, 337, 350, 353, 355, 372, 397, 460, 505, 548, 579, 609, 615], "q = (1/2, 0, 0)": [-78, 41, 53, 54, 60, 66, 66, 69, 92, 101, 102, 115, 134, 135, 185, 186, 199, 232, 242, 244, 256, 288, 295, 324, 332, 333, 356, 364, 380, 414, 457, 482, 555, 574, 608, 643], "q = (1/2, 0, 1/2)": [-75, 19, 28, 45, 56, 66, 67, 78, 99, 100, 105, 125, 138, 147, 188, 195, 205, 219, 221, 238, 254, 286, 296, 332, 339, 344, 360, 362, 373, 390, 456, 513, 551, 573, 608, 616], "q = (0, 1/2, 0)": [-68, 37, 42, 47, 49, 53, 65, 85, 87, 104, 109, 116, 141, 160, 186, 205, 208, 218, 219, 225, 278, 311, 316, 318, 323, 334, 362, 367, 392, 405, 455, 471, 540, 611, 612, 613], "q = (0, 0, 1/2)": [-42, 38, 48, 49, 51, 52, 72, 73, 75, 93, 122, 125, 126, 170, 190, 194, 198, 213, 219, 231, 252, 294, 316, 319, 323, 338, 354, 364, 385, 420, 459, 469, 556, 574, 609, 656], "q = (0, 1/2, 1/2)": [-20, 24, 47, 49, 59, 67, 71, 76, 81, 111, 120, 132, 138, 159, 191, 203, 212, 217, 218, 248, 259, 268, 318, 321, 321, 329, 359, 362, 399, 400, 466, 478, 546, 584, 610, 640]}, "dispersion_cm-1": {"(ζ, 0, 0)": {"ζ = 0": [0, 0, 0, 23, 38, 69, 84, 86, 89, 101, 105, 113, 114, 168, 175, 190, 208, 212, 219, 223, 257, 300, 318, 324, 332, 344, 348, 368, 392, 406, 452, 472, 561, 580, 610, 643], "ζ = 1/4*": [-49, 32, 33, 39, 47, 68, 75, 78, 79, 101, 109, 112, 120, 153, 187, 194, 206, 215, 228, 232, 257, 292, 309, 327, 331, 338, 352, 366, 386, 410, 455, 477, 558, 577, 609, 643], "ζ = 1/2": [-78, 41, 53, 54, 60, 66, 66, 69, 92, 101, 102, 115, 134, 135, 185, 186, 199, 232, 242, 244, 256, 288, 295, 324, 332, 333, 356, 364, 380, 414, 457, 482, 555, 574, 608, 643]}, "(0, ζ, 0)": {"ζ = 0": [-63, 0, 0, 0, 38, 69, 71, 84, 89, 100, 105, 113, 113, 168, 175, 190, 208, 213, 222, 239, 274, 318, 321, 324, 338, 348, 354, 369, 392, 393, 452, 472, 541, 610, 611, 614], "ζ = 1/4*": [-66, 19, 24, 43, 44, 63, 70, 85, 94, 107, 109, 112, 112, 163, 180, 199, 207, 215, 224, 233, 275, 317, 320, 323, 326, 336, 362, 368, 390, 401, 453, 472, 541, 611, 611, 613], "ζ = 1/2": [-68, 37, 42, 47, 49, 53, 65, 85, 87, 104, 109, 116, 141, 160, 186, 205, 208, 218, 219, 225, 278, 311, 316, 318, 323, 334, 362, 367, 392, 405, 455, 471, 540, 611, 612, 613]}, "(0, 0, ζ)": {"ζ = 0": [-51, 0, 0, 0, 38, 69, 73, 84, 89, 101, 105, 113, 128, 168, 190, 190, 208, 212, 219, 225, 257, 300, 318, 321, 324, 342, 348, 368, 392, 410, 452, 472, 555, 580, 610, 652], "ζ = 1/4*": [-44, 22, 26, 42, 49, 68, 69, 73, 79, 96, 109, 119, 134, 170, 190, 192, 199, 214, 221, 225, 255, 297, 320, 321, 321, 339, 352, 366, 388, 416, 456, 470, 556, 577, 610, 654], "ζ = 1/2": [-42, 38, 48, 49, 51, 52, 72, 73, 75, 93, 122, 125, 126, 170, 190, 194, 198, 213, 219, 231, 252, 294, 316, 319, 323, 338, 354, 364, 385, 420, 459, 469, 556, 574, 609, 656]}}, "density_of_states": {"bin_width_cm-1": 40, "percent_of_modes": [4, 14, 11, 6, 5, 13, 4, 5, 12, 5, 2, 4, 1, 2, 3, 5, 1], "percent_imaginary": 2.8}, "mean_frequency_cm-1": null, "zero_point_energy_meV_per_atom": null, "vibrational_entropy_J_per_K_mol_atoms": null, "isochoric_heat_capacity_J_per_K_mol_atoms": null}, "structure": {"cell": {"a": 4.639, "b": 6.728, "c": 5.682, "beta": 93.51}, "sites": [["Ag", "2i", 0, 0.2645, 0], ["Ca", "1g", 0.5, 0, 0.5], ["Ge", "1h", 0.5, 0.5, 0.5], ["F", "2m", 0.119, 0, 0.2562], ["F", "2n", 0.1779, 0.5, 0.312], ["F", "4o", 0.3626, 0.3023, 0.6807]], "relaxed_in": "r²SCAN", "starting_structure": "a calculated one from the Alexandria database"}, "ground_state": {"method": "r²SCAN", "program": "our DFT code", "energy_above_hull_meV_per_atom": 81, "magnetic_order": "none"}, "notes_on_the_results": {"notes": ["There are imaginary modes at 8 of the 8 wavevectors that were calculated. The lowest calculated mode is 88i cm⁻¹ at q = (1/2, 1/2, 0). It has 52% of its kinetic energy on F and 47% on Ca, and moves the atoms mostly along a. So the crystal would distort at 0 K, unless zero-point motion prevents it. Heat can make such a structure stable, which harmonic phonons can't show.", "The sums over the modes don't count as values, since they need every mode to be real. With every imaginary mode, which is 2.8% of all, taken as a real one of the same size, the sums over the zone give a mean frequency of 253 cm⁻¹, a zero-point energy of 47.0 meV per atom, and at 298 K an entropy of 29.6 and a heat capacity of 21.3 J/(K·mol of atoms). The lowest gap in the spectrum runs from 428 to 452 cm⁻¹."]}, "run_times": {"this_property": ["Our DFT code, r²SCAN single point (12 atoms, 160 k-points): 13 s on 4 vCPUs (AMD EPYC).", "Our DFT code, r²SCAN single point, 103 runs: from 6 s (12 atoms, 160 k-points) to 35 s (24 atoms, 80 k-points) on 16 vCPUs, summing to 28 min.", "Our DFT code, r²SCAN DFPT permittivity and Born charges with their ground state (12 atoms, 80 k-points, further k-points of its own for the field's response): 25 s on 16 vCPUs (AMD EPYC).", "phonopy, phonon spectrum and thermal properties from given force constants (12 atoms): 8 s on 4 vCPUs (Intel Xeon).", "phonopy, phonon density of states from given force constants (12 atoms): 3 s on 4 vCPUs (Intel Xeon).", "phonopy, phonon dispersion from given force constants (12 atoms): 1 s on 4 vCPUs (Intel Xeon).", "Together these used 7.6 vCPU-hours."]}}